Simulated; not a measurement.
{"film": "amorphous Ga–Zn oxide (Ga:Zn = 2:1)", "defect": "one F in place of an O", "series": "F atoms in place of O in amorphous Ga–Zn oxide (Ga:Zn = 2:1), from site to site", "method": "Plane-wave PAW DFT in our DFT code, at the one k-point (¼, ¼, ¼) and at the film's own fixed lattice. r²SCAN found the structures, with the middle of a smooth cutoff at 330 eV in the searches and then at 540 eV. HSE06, DD-PBE0 and HISS are single points at those structures, at 510 eV. DD-PBE0 has 1/ε∞ = 0.313 of exact exchange, by the film's calculated ε∞, and HISS is a double range-separated hybrid. An even number of electrons was relaxed without spin, and then tested for a lower magnetic state in r²SCAN, but not in the hybrids. \"HSE06, relaxed\" is no single point, but has each structure converged again in HSE06. At each charge DFT relaxed starting structures about the site. Where a first round of those gave a form of the wanted sort, with an even number of electrons, a learned potential proposed more. The lowest form of that sort was taken, which needn't be the lowest in the cell. Where hops were searched, it then settled, step by step, into any lower minimum that it reaches with its charge kept, either over less than 0.2 eV or, if that minimum is no hop away, by a way no higher than its lowest hop. The film wasn't annealed about it. At +1 it's the ion F⁻ at the chosen O's site, or within 2.5 Å of it. At −1, r²SCAN searched for a form that traps two further electrons on metals, of which one lies within 4.2 Å of that site or of the ion. Where there is none, or the level (+1/−1) lies over the conduction edge, it's a shallow donor as far as this search shows, and any such trap is at most metastable. Its starts had the ion at or beside its site, so that form and level are for an ion that has had no time to diffuse away. Parting into a neutral vacancy and a distant ion is often lower, and is estimated apart, where both were calculated. That adds the vacancy's formation energy to that of the added ion that is its cell's lowest in r²SCAN, with no interaction or barrier. Charge 0 wasn't searched, since all three traps of one electron that we tested gave it to the band in a larger cell. A formation energy has the Fermi level at the same method's conduction edge, counts F from ½F₂ and O from ½O₂ at rest, and has Kumagai and Oba's correction for a charge's images. A level (q/q′) is the Fermi level at which those charges' lowest forms tie. Unless they say otherwise, levels are counted from the same method's conduction edge in the perfect cell, with its atoms at rest, so a positive one is in the band. The valence edge is that cell's highest filled level, and a level under it means that the holes would rather be in the band. Two charges' forms may lie at different places, and what is calculated from both then includes the energy of that move. The edges are from a 2×2×2 mesh through Γ. Electrons that spread over more than a quarter of the atoms are the band's, and give no value. Atoms' charges and spins, lengths and harmonic wavenumbers are r²SCAN's, the last with all but the defect's own atoms held. A free energy adds the ideal gases, those atoms' modes and an O₂'s spin states, less the chosen O's three modes for each O of the film that those atoms include or replace, and no other change in the film's vibrations or edges. To see whether the glass itself had relaxed, each of r²SCAN's forms was undone and relaxed, which can miss a gain. A form one hop away wasn't, and may include one. It's the end of a hop that was recorded, and others may end lower. In, Ga and Zn count as bonded to O, F or N within 2.65, 2.35 and 2.5 Å, and to Cl within 0.35 more. Two anions are bonded within 2.1 Å, or 2.3 with Cl. A metal's count of O leaves out an added O₂. Its bond to O is broken or made if it passes that length by 0.15 Å on both sides. Coordinates are in Å from the middle of the defect's anions, or from the O that has most of a lone hole, as are a form's distances to the chosen site and to other forms. The film's change leaves out any atom that is added or taken out, with its bonds.", "film's_making": "The film is modelled by 8 cubic, periodic and stoichiometric cells of 168 atoms, with no surface and no hydrogen of their own. A learned potential cooled each from a melt, at 10 K/ps from 1,900 to 700 K, at no pressure. r²SCAN relaxed the cells to zero pressure, though a cube keeps a shear stress of about 1 GPa, and aged them: it put a vacancy (neutral, and +2) or a proton at each O, or a hydride beside each metal atom, relaxed, undid that and relaxed again, and kept any form that was over 0.04 eV lower with no O–O or metal–metal bond. A wider search can still find lower ones. A sputtered or ALD film isn't made so, and its structure may differ.", "known_errors": "At 30 sites of ten such defects in three compositions, r²SCAN's search was repeated with up to twice the starts and other random shakes. Of their 55 forms, 51 kept their energy within 0.05 eV. The other four differed by 0.3 to 0.5 eV (20 to 35% of r²SCAN's mean gap), two each way, so a search can miss a lower form. The two that fell were among the five traps beside F or Cl, so the level (+1/−1) may well be too high, there by 0.15 eV. In cells four times as large, relaxed again in r²SCAN at the lower cutoff and with no new search, 55 formation energies moved by 0.13 eV, and 39 levels by 0.12 (root mean squares; both about 9% of that gap). Those of charged added O, of two holes and of two trapped electrons moved by up to 0.5. At the same structures, 16 r²SCAN levels differed in VASP by 0.04 eV, and 47 formation energies by 0.08 (root mean squares; 3 and 6% of that gap). From each method's conduction edge, 27 two-electron levels of added O, and of N, F or Cl in an O's place, lay on average 0.60 eV higher in r²SCAN than in the RPA with G₀W₀'s edge, and 0.42 higher in HSE06 (20 and 14% of G₀W₀'s gap). DD-PBE0's and HISS's differed from the RPA's by 2 and 4% of it (root mean squares).", "lab_check": "No energy or level of this defect in an amorphous film was compared with a measurement, so those and their trends with composition are unchecked. In crystals, the enthalpies of making ZnF₂ and GaF₃ from their metals' oxides and F₂, with O₂ given off, were compared with measured ones, at 298 K and with r²SCAN's harmonic modes. HSE06's were 2.5% off (0.05 eV for each F; a root mean square), within our bar of 0.2 eV, r²SCAN's and DD-PBE0's 3%, and HISS's 6%. In crystalline In₂O₃ and ZnO, r²SCAN's search found no form that traps further electrons. That agrees with measured films of In₂O₃ and (Mg,Zn)O, in which F is a shallow donor, though most of their F gives no carrier. HSE06's gap of amorphous InGaZnO₄ is 21% under measured ones, and DD-PBE0's and HISS's are 8 to 9% over.", "cell": {"atoms": "Ga48 Zn24 O96", "side_Å": 12.69, "film's_density_g/cm³": 5.08}, "site": "cell 3, site 93 (Ga2Zn2), an O that was chosen at random, apart from its cell's others", "that_O_in_the_perfect_film": {"its_metals_(and_how_many_O_each_has)": "Ga at 1.85 Å (4 O), Ga at 2.03 Å (5 O), Zn at 2.12 Å (5 O), Zn at 2.15 Å (5 O)", "Bader_charge_e": -1.31, "electron's_potential_energy_over_the_mean_at_O_eV": 0.14, "atoms_within_3.5_Å_of_it_xyz": "O 0.00 0.00 0.00; Ga -1.14 1.44 -0.13; Ga 0.38 -1.34 -1.48; Zn -0.50 -1.41 1.51; Zn 1.72 1.27 0.27; O -0.36 -2.57 -0.26; O 0.10 2.78 0.13; O 2.09 0.17 1.90; O 0.16 -0.08 -2.91; O 2.25 -1.62 -1.34; O -2.17 1.45 -1.63; O -2.61 1.31 1.17; O -2.96 -1.37 -0.08; O 2.71 1.20 -1.44; O -0.93 -0.33 3.18; O 1.09 -2.68 1.96"}, "cell's_gap_eV": {"r²SCAN": 1.63, "HSE06": 2.83, "DD-PBE0": 4.18, "HISS": 3.8, "HSE06, relaxed": 2.89}, "calculated_static_permittivity_in_the_correction": 10.4, "charges": [{"charge": "+1", "starting_structures": "34", "it_is": "a fluoride ion", "its_anions": [{"atom": "F", "its_metals_(and_how_many_O_each_has)": "Ga at 1.86 Å (3 O), Zn at 2.16 Å (3 O)", "Bader_charge_e": -0.79}], "from_the_chosen_site_Å": 0.84, "film's_change": {"furthest_move": "Ga by 1.22 Å", "move_over_0.5_Å": "1 Ga, 1 O and 1 Zn", "bonds_broken": "1 Ga–O and 2 Zn–O", "bonds_made": "1 Ga–O"}, "atoms_within_3.5_Å_xyz": "F 0.00 0.00 0.00; Ga -0.92 1.41 -0.79; Zn 2.00 0.57 0.57; Ga 0.09 -2.17 -1.44; O 1.72 -0.64 2.06; O -0.19 -0.79 -2.64; O -0.43 2.81 0.23; O 2.52 0.48 -1.30; O -2.43 0.71 -1.49; O -0.67 -2.96 0.03; Zn -0.83 -2.27 1.89; O 0.06 2.06 -2.31; O -0.36 1.47 2.84; Zn 1.32 0.58 -2.96; O 1.94 -2.34 -1.27; O 1.98 2.46 1.23; O -3.06 0.48 1.55", "its_own_atoms'_wavenumbers_cm⁻¹": [452, 239, 198], "formation_energy_eV": {"r²SCAN": -0.74, "HSE06": -0.48, "DD-PBE0": 0.05, "HISS": -0.1, "HSE06, relaxed": -0.45}, "of_which_the_images'_correction_in_r²SCAN_eV": 0.12, "to_add_for_a_free_energy_eV": {"against": "1 bar of F₂ and 0.2 bar of O₂", "100 °C": -0.06}}, {"charge": "−1", "starting_structures": "48, of which 30 shared their charge with a band, or had no bond to hold it", "it_is": "a fluoride ion, with two electrons trapped near it", "its_anions": [{"atom": "F", "its_metals_(and_how_many_O_each_has)": "Ga at 1.87 Å (3 O), Ga at 2.30 Å (4 O)", "Bader_charge_e": -0.8}], "trapped_electrons": {"of_the_highest_filled_level": "Ga with 3 O has 26% (and gains 0.74 e), Ga with 4 O has 15% (and gains 0.41 e)", "closest_of_those_metals": "Ga–Ga at 2.56 Å, against 3.09 in the perfect film"}, "from_the_chosen_site_Å": 0.61, "film's_change": {"furthest_move": "O by 1.57 Å", "move_over_0.5_Å": "3 O, 1 Ga and 2 Zn", "bonds_broken": "2 Ga–O and 2 Zn–O", "bonds_made": "3 Ga–O and 2 Zn–O"}, "atoms_within_3.5_Å_xyz": "F 0.00 0.00 0.00; Ga -0.85 1.50 -0.74; Ga 0.15 -1.87 -1.33; Zn 2.29 0.96 0.71; O -0.11 -0.53 -2.62; O -0.65 -2.73 0.08; O -0.45 2.79 0.41; Zn -0.83 -1.96 1.92; O -2.40 0.89 -1.44; O 2.01 -0.28 2.13; O 2.59 0.75 -1.21; O 1.99 -2.09 -1.17; O 0.12 2.30 -2.19; Zn 1.40 0.87 -2.88", "its_own_atoms'_wavenumbers_cm⁻¹": [429, 225, 171], "trapped_electrons'_Kohn–Sham_level_from_the_conduction_edge_eV": {"r²SCAN": -0.78, "HSE06": -1.47, "DD-PBE0": -2.63, "HISS": -2.07, "HSE06, relaxed": -1.51}, "formation_energy_eV": {"r²SCAN": 0.77, "HSE06": 0.56, "DD-PBE0": 0.05, "HISS": 0.37, "HSE06, relaxed": 0.54}, "of_which_the_images'_correction_in_r²SCAN_eV": 0.1, "to_add_for_a_free_energy_eV": {"against": "1 bar of F₂ and 0.2 bar of O₂"}}], "between_the_charges'_forms_in_r²SCAN_Å": {"+1 and −1": 0.3}, "levels_from_the_conduction_edge_eV": {"(+1/−1)": {"r²SCAN": 0.75, "HSE06": 0.52, "DD-PBE0": 0.0, "HISS": 0.24, "HSE06, relaxed": 0.49}}, "stablest_of_these_charges_at_the_conduction_edge,_before_any_hop": {"r²SCAN": "+1", "HSE06": "+1", "DD-PBE0": "−1", "HISS": "+1", "HSE06, relaxed": "+1"}, "those_methods_agree_on_it": false, "formation_energy_of_this_site's_bare_vacancy,_before_any_settling_elsewhere,_by_charge_eV": {"+2": {"r²SCAN": 4.1, "HSE06": 4.4, "DD-PBE0": 5.57, "HISS": 5.43, "HSE06, relaxed": 4.44}, "0": {"r²SCAN": 3.89, "HSE06": 3.71, "DD-PBE0": 3.84, "HISS": 4.12, "HSE06, relaxed": 3.71}}, "energy_of_filling_it_from_½F₂,_with_electrons_at_the_conduction_edge_eV": {"from charge 0 to +1": {"r²SCAN": -4.62, "HSE06": -4.19, "DD-PBE0": -3.78, "HISS": -4.23, "HSE06, relaxed": -4.16}, "from charge +2 to +1": {"r²SCAN": -4.84, "HSE06": -4.88, "DD-PBE0": -5.52, "HISS": -5.53, "HSE06, relaxed": -4.89}}, "if_it_parts_into_that_vacancy_and_a_distant_ion": {"added_ions_compared_in_this_cell": 2, "level_(+1/−1)_with_that_sum,_from_the_conduction_edge_eV": {"r²SCAN": 0.59, "HSE06": 0.37, "DD-PBE0": -0.16, "HISS": 0.06, "HSE06, relaxed": 0.34}}, "notes": ["At charge −1, the film doesn't go back once the defect is undone, but in r²SCAN stays 0.84 eV over where it began.", "In r²SCAN, HSE06, HISS and relaxed HSE06 it's a shallow donor here, unless the ion can leave its site behind, and this form at −1 is at most metastable."], "note_on_the_runs": "A run of rough relaxations has up to four, with the time of all and the steps of the longest.", "run_times": ["rough r²SCAN relaxations of a search, in our DFT code, 34 runs (168 atoms): 66 to 3,017 s each on 4 vCPUs (AMD EPYC, Intel Xeon).", "relaxations with a learned potential, and not DFT (168 atoms): 5 s on one shared H100.", "r²SCAN relaxation and single point, in our DFT code, 5 runs (168 atoms): 210 to 855 s each on 8 vCPUs (AMD EPYC, Intel Xeon).", "single points in HSE06, DD-PBE0, HISS, with the search for lower states, in our DFT code, 3 runs (168 atoms): 39 to 52 s each on one H100.", "HSE06 relaxation and single point, in our DFT code, 3 runs (168 atoms): 20 to 28 s each on one H100.", "r²SCAN force constants by finite differences, in our DFT code, 3 runs (168 atoms): 182 to 369 s each on 8 vCPUs (AMD EPYC, Intel Xeon).", "the molecule F₂ in each method, with its modes, in our DFT code (2 atoms): 292 s on 8 vCPUs (AMD EPYC).", "the molecule O₂ in each method, in our DFT code (2 atoms): 43 s on one H200.", "single points in r²SCAN, HSE06, DD-PBE0, HISS, with the search for lower states, in our DFT code (168 atoms): 125 s on one H100.", "single points in HSE06, with the search for lower states, in our DFT code (168 atoms): 35 s on one H100."]}